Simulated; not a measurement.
{"molecule": "CoF3", "what": "How cobalt trifluoride ionises, takes up an electron and breaks into ions, in the gas", "formula": "CoF3", "about": "Each species is calculated as one molecule in vacuum, in its lowest form found. Molecules are chosen to fill series, and some have never been made.", "series": ["The ions of MF3, in the gas", "The ions of CoF2X, in the gas", "The ions of CoX3, in the gas", "The ions of CoH₃₋ₙFₙ, in the gas", "The ions of CoFₙ, in the gas", "The ions of CoF₃₋ₙClₙ, in the gas", "Ions by the loss of F from MF3, in the gas", "Ions by the loss of F from CoF2X, in the gas", "Ions by the loss of X from CoF2X, in the gas", "Ions by the loss of X from CoX3, in the gas", "Ions by the loss of F from CoH₃₋ₙFₙ, in the gas", "Ions by the loss of F from CoFₙ, in the gas", "Ions by the loss of F from CoF₃₋ₙClₙ, in the gas"], "method": {"program": "PySCF 2.15.1, with density fitting. Our own code converges most of its orbitals, by direct minimisation, moves the atoms, and does some of its sums in a faster order.", "structures": "Relaxed in ωB97X-D3(BJ) and def2-TZVP (def2-SVP on C and H past 12 atoms), with core potentials beyond Kr, and with diffuse s and p functions for an anion. Differences of its forces gave the harmonic vibrations. Hirshfeld's charges and spins rest on spherical, spin-restricted Hartree–Fock atoms in their ground configurations, with fractional fillings.", "search": "A neutral's shapes, conformers and spins were searched with the learned potential OrbMol-v2, and then with DFT. Each ion was relaxed in its likely spins, first in def2-SVP, from the neutral's structure, from forms that the potential proposed and, with up to 8 atoms, from stretched and bent ones. It's the lowest form that any start reached, even if its bonds changed. Other isomers weren't searched for, and may lie lower.", "energies": "Differences of single points on those structures, with all electrons and scalar relativity (X2C), in x2c-TZVPPall with diffuse s, p and d functions (on H, x2c-TZVPall with a diffuse s). Each electronic state is the lowest found in ωB97X-D3(BJ), and the other methods start from it. Open shells are unrestricted, and so is a singlet where that was found to lower it. The main method is ωB97M-V, whose VV10 term is added after convergence, and B2GP-PLYP is a double hybrid. Each species has the spin that is lowest in ωB97M-V, unless all three other functionals put another lower. PBE0, and r²SCAN more so, tend to spread a hole or an extra electron too widely, which makes such ions too stable. An anion counts only if it holds its electron, in ωB97M-V and at its own structure, since the energy of one that doesn't depends on the basis.", "CCSD(T)": "On BHandHLYP's determinant of the same state, in x2c-QZVPPall with diffuse s to f functions (on H, x2c-TZVPPall with diffuse s and p). The empty orbitals are cut to the natural ones with fillings over about 10⁻⁴, and MP2 adds the rest. The valence is correlated, with the outer core of groups 1 to 12 and the filled d shell of groups 13 and 14. It isn't extrapolated to a complete basis.", "shared_terms": "Every method's value includes the same spin–orbit shift, from two-component X2C with Boettger's screening, in a split-valence basis, with 30% exact and 70% non-collinear Slater exchange, whose spin part is scaled where a transition metal's spin would otherwise change. In tests that scaling itself lowered a state by up to 0.14 eV (2% of an ionisation energy), and which states had it isn't recorded. The shift can also miss much of a degenerate level's lowering, which matters most in small radicals of heavy metals. Adiabatic values and thresholds are for 0 K, with the same unscaled zero-point energies. Vertical ones have none. An affinity is positive where the anion lies below the neutral.", "neutrals_whose_search_was_refined_in_PBE0-D3(BJ)_in_dft": ["CoF3", "CoF2"]}, "checks_against_measurements": ["On 24 measured vertical ionisation energies of transition metals' compounds (d⁰ and d¹⁰ halides and oxides, metallocenes and two carbonyls), ωB97M-V is off by a mean of 0.22 eV (2.3%), which passes the limit of 5% that was set beforehand, as do its trends. It had no case like this one, so this counts as unchecked.", "On 23 measured adiabatic ionisation energies of transition metals' compounds (small oxides, carbonyls, Cp compounds and three monofluorides), ωB97M-V is off by a mean of 0.22 eV (2.9%), which passes the limit of 5% that was set beforehand, as do its trends. It had no case like this one, so this counts as unchecked.", "On 36 measured adiabatic electron affinities of transition metals' compounds (mostly oxides and carbonyls, with only two halides), ωB97M-V is off by a mean of 0.20 eV (9.8%), which passes the limit of 12% that was set beforehand, as do its trends. It had no case like this one, so this counts as unchecked.", "On 14 measured vertical detachment energies (two thirds of them of metal halides' closed-shell anions), ωB97M-V is off by a mean of 0.13 eV (2.7%), but that is too few to judge. It gave no value for 1 more. Its mean signed error is -2.0%, and its largest is 0.22 eV. Its differences between related molecules are 17% off, and 5 of the 5 that are clearly not zero have the right sign. The other methods' mean errors are PBE0-D3(BJ) 11.1% on 14, r²SCAN-D4 15.0% on 14, B2GP-PLYP-D3(BJ) 5.4% on 14, CCSD(T) 1.2% on 14.", "On 16 measured thresholds of dissociative ionisation (of halomethanes, three hydrides and three carbonyls), ωB97M-V is off by a mean of 0.25 eV (2.1%), which passes the limit of 3% that was set beforehand, as do its trends. It had no case like this one, so this counts as unchecked.", "Vertical affinities and the other thresholds have no check of their own."], "check_of_the_search": "120 of these molecules, of up to 25 atoms, were drawn at random and calculated again from other starts, with twice the search. Of 63 main-group ones, 59 kept their ionisation energies and adiabatic affinity within 0.05 eV (about 0.5% of an ionisation energy), and in 1 a value changed by over 0.2 eV or only one search found the ion. Of 57 with a transition metal, 54 kept their ionisation energies and adiabatic affinity within 0.05 eV (about 0.5% of an ionisation energy), and in none a value changed by over 0.2 eV or only one search found the ion.", "check_in_a_second_code": "Psi4 1.11 repeated ωB97M-V's single points for 56 small molecules drawn at random, from its own first guess and with no search for the electronic state. Of 99 adiabatic ionisation energies and affinities, 88 agree within 0.02 eV (about 0.2% of an ionisation energy, or 1% of an affinity), and 9 differ by over 0.1 eV. In 8 of those Psi4's total energies are the higher, as they would be if it stopped in a higher state. The median difference is 0.3 meV. ", "doubts": ["Some of these results are doubtful; see the notes after them."], "ionisation": {"vertical_ionisation_energy": {"eV": {"ωB97M-V": 13.43, "PBE0-D3(BJ)": 13.14, "r²SCAN-D4": 12.45, "B2GP-PLYP-D3(BJ)": 13.54, "CCSD(T)": 13.5}, "agreement": "They agree on its sign, and span 1.09 eV (8% of ωB97M-V's).", "of_which_eV": {"spin–orbit": 0.0}}, "adiabatic_ionisation_energy": {"eV": {"ωB97M-V": 13.33, "PBE0-D3(BJ)": 13.04, "r²SCAN-D4": 12.41, "B2GP-PLYP-D3(BJ)": 13.1, "CCSD(T)": 13.31}, "agreement": "They agree on its sign, and span 0.92 eV (7% of ωB97M-V's).", "of_which_eV": {"zero-point": 0.0, "spin–orbit": 0.0}}, "the_ion's_relaxation_from_the_neutral's_structure_in_ωB97M-V_eV": -0.1, "the_orbital_that_is_emptied_in_ωB97M-V": {"percent_on": {"Co 3d": 85, "Co 4s": 8, "F 2p": 7}, "rms_radius_Å": 0.8, "without_that_electron_it_is_a": "sextet"}}, "attachment": {"vertical_electron_affinity": {"eV": {"ωB97M-V": 3.34, "PBE0-D3(BJ)": 3.19, "r²SCAN-D4": 2.76, "B2GP-PLYP-D3(BJ)": 3.51, "CCSD(T)": 3.4}, "agreement": "They agree on its sign, and span 0.75 eV (22% of ωB97M-V's).", "of_which_eV": {"spin–orbit": 0.0}}, "adiabatic_electron_affinity": {"eV": {"ωB97M-V": 3.86, "PBE0-D3(BJ)": 3.62, "r²SCAN-D4": 3.14, "B2GP-PLYP-D3(BJ)": 3.96, "CCSD(T)": 3.76}, "agreement": "They agree on its sign, and span 0.82 eV (21% of ωB97M-V's).", "of_which_eV": {"zero-point": 0.04, "spin–orbit": 0.01}}, "anion's_vertical_detachment_energy": {"eV": {"ωB97M-V": 4.47, "PBE0-D3(BJ)": 4.24, "r²SCAN-D4": 3.69, "B2GP-PLYP-D3(BJ)": 4.6, "CCSD(T)": 4.5}, "agreement": "They agree on its sign, and span 0.91 eV (20% of ωB97M-V's).", "of_which_eV": {"spin–orbit": 0.01}}, "the_ion's_relaxation_from_the_neutral's_structure_in_ωB97M-V_eV": -0.48, "the_extra_electron's_orbital_in_the_relaxed_anion_in_ωB97M-V": {"percent_on": {"Co 3d": 89, "F 2p": 11}, "rms_radius_Å": 0.9, "without_that_electron_it_is_a": "quintet"}}, "breaking": {"a_threshold_is": "The least energy that an electron has to bring, for two parts at rest in their lowest forms. An ion can appear later than that, since no barrier or rate of breaking is calculated, and attachment happens only at the molecule's resonances, which aren't calculated either. A negative threshold means that the step gives out energy. To break a bond into neutrals or an ion pair, an electron usually has to excite the molecule first, which can take several eV more than the energy given. Only the breaks that are listed were calculated, and another, such as one within a ligand or the loss of H2 or HX, may need less.", "breaks": [{"parts": [{"species": "CoF2", "name": "cobalt difluoride", "spins": {"CoF2": "quartet", "CoF2⁺": "quintet", "CoF2⁻": "triplet"}, "in_ωB97M-V_eV": {"adiabatic ionisation energy": 11.25, "adiabatic electron affinity": 1.95}}, {"species": "F", "name": "fluorine atom", "spins": {"F": "doublet", "F⁺": "triplet", "F⁻": "singlet"}, "in_ωB97M-V_eV": {"adiabatic ionisation energy": 17.43, "adiabatic electron affinity": 3.34}}], "thresholds": [{"bond dissociation energy at 0 K": "CoF3 → CoF2 + F", "eV": {"ωB97M-V": 2.9, "PBE0-D3(BJ)": 3.0, "r²SCAN-D4": 3.67, "B2GP-PLYP-D3(BJ)": 2.77, "CCSD(T)": 3.12}, "agreement": "They agree on its sign, and span 0.90 eV (31% of ωB97M-V's).", "of_which_eV": {"zero-point": -0.06, "spin–orbit": -0.01}}, {"dissociative ionisation": "e⁻ + CoF3 → CoF2⁺ + F + 2 e⁻", "eV": {"ωB97M-V": 14.16, "PBE0-D3(BJ)": 14.02, "r²SCAN-D4": 14.2, "B2GP-PLYP-D3(BJ)": 14.11, "CCSD(T)": 14.28}, "agreement": "They agree on its sign, and span 0.26 eV (2% of ωB97M-V's).", "of_which_eV": {"zero-point": -0.05, "spin–orbit": -0.01}, "dissociation_energy_of_CoF3⁺_into_these_in_ωB97M-V_eV": 0.83}, {"dissociative ionisation": "e⁻ + CoF3 → CoF2 + F⁺ + 2 e⁻", "eV": {"ωB97M-V": 20.33, "PBE0-D3(BJ)": 20.43, "r²SCAN-D4": 21.2, "B2GP-PLYP-D3(BJ)": 20.14, "CCSD(T)": 20.44}, "agreement": "They agree on its sign, and span 1.06 eV (5% of ωB97M-V's).", "of_which_eV": {"zero-point": -0.06, "spin–orbit": -0.01}, "dissociation_energy_of_CoF3⁺_into_these_in_ωB97M-V_eV": 7.0}, {"dissociative attachment": "e⁻ + CoF3 → CoF2⁻ + F", "eV": {"ωB97M-V": 0.96, "PBE0-D3(BJ)": 1.16, "r²SCAN-D4": 1.57, "B2GP-PLYP-D3(BJ)": 1.1, "CCSD(T)": 1.23}, "agreement": "They agree on its sign, and span 0.61 eV (64% of ωB97M-V's).", "of_which_eV": {"zero-point": -0.08, "spin–orbit": 0.0}, "dissociation_energy_of_CoF3⁻_into_these_in_ωB97M-V_eV": 4.82}, {"dissociative attachment": "e⁻ + CoF3 → CoF2 + F⁻", "eV": {"ωB97M-V": -0.43, "PBE0-D3(BJ)": -0.22, "r²SCAN-D4": 0.39, "B2GP-PLYP-D3(BJ)": -0.58, "CCSD(T)": -0.22}, "agreement": "They disagree on its sign, and span 0.97 eV (226% of ωB97M-V's).", "of_which_eV": {"zero-point": -0.06, "spin–orbit": 0.0}, "dissociation_energy_of_CoF3⁻_into_these_in_ωB97M-V_eV": 3.43}, {"ion pair": "e⁻ + CoF3 → CoF2⁺ + F⁻ + e⁻", "eV": {"ωB97M-V": 10.82, "PBE0-D3(BJ)": 10.8, "r²SCAN-D4": 10.91, "B2GP-PLYP-D3(BJ)": 10.76, "CCSD(T)": 10.94}, "agreement": "They agree on its sign, and span 0.18 eV (2% of ωB97M-V's).", "of_which_eV": {"zero-point": -0.05, "spin–orbit": -0.01}}]}], "notes": ["In ωB97M-V the lowest dissociative ionisation here is e⁻ + CoF3 → CoF2⁺ + F + 2 e⁻, at 14.16 eV. It's the lowest in the other methods too.", "In ωB97M-V the lowest dissociative attachment here is e⁻ + CoF3 → CoF2 + F⁻, at -0.43 eV. It's the lowest in the other methods too."]}, "structures": [{"species": "CoF3", "spin": "quintet", "⟨S²⟩_in_ωB97M-V": 6.01, "in_ωB97X-D3(BJ)": {"parts": [{"part": "Co", "count": 1, "Hirshfeld_charge_e": 0.72, "Hirshfeld_spin": 3.12}, {"part": "F", "count": 3, "distances_Å": {"Co–F": 1.722}, "Hirshfeld_charge_e": -0.24, "Hirshfeld_spin": 0.29}], "angles_degrees": {"F–Co–F": [120]}, "zero_point_energy_eV": 0.163, "harmonic_wavenumbers_cm⁻¹": "156 160 162 669 741 742", "atoms_Å": "Co 0.000 0.000 0.000; F 0.344 1.028 -1.338; F 1.213 -0.315 1.180; F -1.558 -0.715 0.161"}}, {"species": "CoF3⁺", "spin": "sextet", "⟨S²⟩_in_ωB97M-V": 8.77, "spins_relaxed": ["doublet", "quartet", "sextet"], "electronic_energies_of_other_low_spins_over_this_one_eV": {"quartet": {"ωB97M-V": 0.12, "PBE0-D3(BJ)": 0.14, "r²SCAN-D4": 0.0, "B2GP-PLYP-D3(BJ)": 1.03}}, "starts_relaxed": {"by the learned potential": 40, "by DFT": 15}, "in_ωB97X-D3(BJ)": {"parts": [{"part": "Co", "count": 1, "Hirshfeld_charge_e": 1.05, "Hirshfeld_spin": 3.35}, {"part": "F", "count": 3, "distances_Å": {"Co–F": 1.681}, "Hirshfeld_charge_e": -0.02, "Hirshfeld_spin": 0.55}], "angles_degrees": {"F–Co–F": [120]}, "zero_point_energy_eV": 0.162, "harmonic_wavenumbers_cm⁻¹": "66 158 164 696 767 768", "atoms_Å": "Co 0.000 0.000 0.000; F 0.328 1.030 -1.287; F 1.183 -0.309 1.153; F -1.534 -0.661 0.181"}}, {"species": "CoF3⁻", "spin": "quartet", "⟨S²⟩_in_ωB97M-V": 3.76, "spins_relaxed": ["doublet", "quartet"], "starts_relaxed": {"by the learned potential": 26, "by DFT": 8}, "in_ωB97X-D3(BJ)": {"parts": [{"part": "Co", "count": 1, "Hirshfeld_charge_e": 0.31, "Hirshfeld_spin": 2.71}, {"part": "F", "count": 3, "distances_Å": {"Co–F": 1.851}, "Hirshfeld_charge_e": -0.44, "Hirshfeld_spin": 0.09}], "angles_degrees": {"F–Co–F": [115, 122, 123]}, "zero_point_energy_eV": 0.121, "harmonic_wavenumbers_cm⁻¹": "101 130 170 476 515 558", "atoms_Å": "Co 0.000 0.000 0.000; F 0.453 1.114 -1.407; F 1.360 -0.324 1.213; F -1.661 -0.786 0.147"}}], "notes_on_the_results": {"doubts": ["CCSD(T) is unsure, since its triples move it by 0.64 eV for the adiabatic ionisation energy (and over 0.6 eV for the vertical ionisation energy).", "The quartet of CoF3⁺ lies too close to its sextet to be sure of its spin.", "In B2GP-PLYP-D3(BJ), CoF3⁻ slid away from the electronic state that it started in.", "In the reference determinant of CCSD(T), CoF2⁻ is a mixture of spins (⟨S²⟩ is 2.35, against 2.00 for a pure triplet), which makes CCSD(T) and B2GP-PLYP-D3(BJ) less sure."]}, "run_times": ["ωB97X-D3(BJ) relaxations of a neutral species, with its vibrations, and its single points in four functionals and with spin–orbit coupling, and its ions at that structure, its Hartree–Fock orbitals and its dipole in small fields, in PySCF, 3 runs (1 to 4 atoms): 14 to 444 s each on 4 vCPUs (AMD EPYC).", "CCSD(T) in a quadruple-zeta basis, in PySCF, 6 runs (4 atoms): 204 to 563 s each on 16 vCPUs (AMD EPYC).", "search over the ions' shapes, conformers and spins, with the learned potential OrbMol-v2, 2 runs (3 to 4 atoms): 17 to 26 s each on 4 vCPUs (AMD EPYC).", "ωB97X-D3(BJ) relaxations of a cation, with its vibrations, and its single points in four functionals and with spin–orbit coupling, in PySCF, 3 runs (1 to 4 atoms): 10 to 1,155 s each on 4 vCPUs (AMD EPYC).", "ωB97X-D3(BJ) relaxations of an anion, with its vibrations, and its single points in four functionals and with spin–orbit coupling, in PySCF, 3 runs (1 to 4 atoms): 13 to 596 s each on 4 vCPUs (AMD EPYC).", "CCSD(T) in a quadruple-zeta basis, in PySCF, 6 runs (3 atoms): 156 to 389 s each on 8 vCPUs (AMD EPYC).", "CCSD(T) in a quadruple-zeta basis, in PySCF, 3 runs (1 atoms): 7 to 8 s each on 4 vCPUs (AMD EPYC)."]}